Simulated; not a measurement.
{"formula": "VAu5", "space_group": "Cmmm", "property": "surface energy and work function", "of": {"face": "(0 1 0)", "termination": "2 Au, with VAu at 2.00 Å beneath it as cut"}, "method": {"name": "r²SCAN on a slab", "program": "dft", "known_error": "In our r²SCAN tests on four faces of Fe and Ni, work functions were 0.25 to 1.0 eV too low, and Fe's mean surface energy matched measurement; other magnets' are untested."}, "notes": ["The slab was started in the crystal's magnetic order, and no other was tried at the face.", "The surface stress is rough: in our test on one face of a metal, it went from 0.8 to 1.9 N/m with the mesh and the thickness.", "The moments are sizes, for each element's outermost atoms, however deep those lie. Each is within a sphere whose radius is about 0.4 of its atom's shortest bond, so a change in that bond at the face changes the value by that alone.", "The cut breaks 47.6 Au–Au (2.94 to 3.00 Å) bonds per nm², for the two new faces together.", "The slab is bare and stoichiometric. A learned potential (PET-OMat) chose its cut and starting positions, from which r²SCAN relaxed it. A reconstruction may have been missed, and no other thickness was tried.", "The values leave out spin–orbit coupling.", "The remaining notes are on the crystal's structure and ground state.", "r²SCAN can give a metal moments that are too large, or that the real one lacks, and can choose the wrong order."], "values": {"surface_energy_J_per_m2": 0.97, "work_function_eV": 4.94, "tensile_surface_stress_averaged_over_directions_N_per_m": 2.0, "outer_atoms_move_out_from_slab_middle_A": {"Au": -0.04}, "moment_within_spheres_of_topmost_atoms_μB": {"V": 2.54}, "their_moment_within_spheres_in_the_crystal_μB": {"V": 2.54}}, "structure": {"cell": {"a": 4.17, "b": 12.298, "c": 4.03}, "sites": [["V", "2a", 0, 0, 0], ["Au", "2c", 0.5, 0, 0.5], ["Au", "4i", 0, 0.337, 0], ["Au", "4j", 0, 0.1628, 0.5]], "relaxed_in": "r²SCAN", "starting_structure": "a calculated one from the Alexandria database", "slab": {"atoms": 24, "thickness_A": 12.3, "surface_cell": {"a": 5.8, "b": 5.8, "gamma": 92.0}}}, "ground_state": {"method": "r²SCAN", "program": "dft", "energy_above_hull_meV_per_atom": 39, "magnetic_order": "antiferromagnetic"}, "run_times": {"this_property": ["The learned potential PET-OMat, first guess at the structure, which DFT may not use (12 atoms): 7 s on 4 vCPUs (AMD EPYC).", "The learned potential PET-OMat, screening and relaxations of candidate slabs, 3 runs (at most 96 atoms): from 34 s (1 face) to 3.5 min (13 faces) on 16 vCPUs (AMD EPYC), summing to 5.2 min.", "r²SCAN relaxation in a fixed cell, 6 runs (spin-polarised, cell with vacuum): from 1.9 min (24 atoms, 49 k-points, 4 steps) to 8.5 min (72 atoms, 15 k-points, 5 steps) on 16 vCPUs, summing to 25 min.", "r²SCAN single point, 10 runs (spin-polarised): from 57 s (12 atoms, 1,100 k-points) to 9.2 min (36 atoms, 63 k-points, cell with vacuum) on 16 vCPUs, summing to 40 min.", "Together these used 19 vCPU-hours.", "These runs were for 6 cuts of its faces together."]}}